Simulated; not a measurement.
{"material": "amorphous Al₀.₆Sn₀.₄O₁.₀₃N₀.₄₄ on GaN", "family": "amorphous insulators on GaN and silicon carbide", "design": {"channel": "GaN", "host": "Al", "guest": "Sn", "share": 0.4, "nitrogen": 0.3}, "what": "one periodic stack of amorphous Al₀.₆Sn₀.₄O₁.₀₃N₀.₄₄ and GaN(0001), with two interfaces", "formula": "Al32Ga120Sn21H18N146O60", "method": "Quenched from the melt with the learned potential PET-MAD, and partly relaxed in r²SCAN with the channel's inner planes held. The barriers use this stack's line-up, HSE06 edges for the channel, and dielectric-dependent PBE0 edges for the vibrating glass. The channel is two mirrored halves, whose backs are capped with hydrogen and face each other across a gap.", "check_against_measurements": {"summary": "Barriers for holes were compared with 18 photoemission values from three groups, mostly of simple oxides on GaN. A change of insulator within one group's values was 0.63 eV off, against 1.03 eV for predicting no change, but among the metal oxides alone it was hardly better than predicting no change. Barriers for electrons failed the same check (1.6 eV off, no better than no change), and oxynitrides, the interface's own dipole and the other properties are unchecked.", "properties": {"barrier for holes": {"bar": "missed, with an error in a change of 0.63 eV, where 0.5 was allowed and predicting no change gives 1.03", "least_change_taken_as_resolved": "0.65 eV"}}, "failed": {"barrier for electrons": "an error in a change of 1.63 eV, against a bar of 0.50 and 1.60 for predicting no change"}}, "caveats": ["By our own rule, a cell is partly crystallised if its cations' strongest Bragg peak is over half a perfect crystal's. Glassy ones have 0.15 to 0.4 of it, and some lie between.", "The hybrid's gaps of these glasses can miss those of real films by about 2 eV either way. Silica's is 9.9 eV against a measured 8.9 (Afanas'ev and Stesmans, 2000), and MgO's barriers on GaN are 2.3 eV for holes and 0.1 for electrons, against a measured 1.2 and 2.8 (Supardan and colleagues, 2019)."], "caution": "Some of these results are doubtful; see the notes after them.", "against_photoemission": "This very pair wasn't compared. In the check's Al₂O₃ on GaN, the insulator's conduction edge over the channel's valence edge is 0.13 eV above the median of 3 series of measurements (whose values span 0.8 eV), and the barrier for holes is within 0.1 eV of the median of 2 series of measurements (whose values span 0.8 eV). In the check's Al₀.₆₄Ti₀.₃₆O₁.₆₈ on GaN, the insulator's conduction edge over the channel's valence edge is 1.55 eV above one group's measured value, and the barrier for holes is 0.66 eV above one group's measured value. Nitrogen moves the valence edge, and this design may miss by another amount.", "quench_ps": 13.8, "partly_crystallised": false, "strongest_bragg_peak_of_the_cations": 0.258, "barriers_ev": {"electrons": null, "holes": null}, "r2scan_gap_at_one_k_point_ev": 0.053, "largest_force_left_ev_angstrom": 0.472, "structure_from_learned_potential": {"lattice_angstrom": [[9.567, 5.524, 0.0], [-9.567, 5.524, 0.0], [0.0, 0.0, 48.743]], "sites_fractional": [["Ga", 0.9996, 0.5015, 0.5739], ["Ga", 0.178, 0.8427, 0.5774], ["Ga", 0.0042, 0.0067, 0.5751], ["Ga", 0.1655, 0.3359, 0.5735], ["Ga", 0.3308, 0.6696, 0.5735], ["Ga", 0.3347, 0.1714, 0.5737], ["Ga", 0.4939, 0.4989, 0.5747], ["Ga", 0.666, 0.8337, 0.5799], ["Ga", 0.5077, 0.0086, 0.5736], ["Ga", 0.6714, 0.3408, 0.5773], ["Ga", 0.8373, 0.6701, 0.5767], ["Ga", 0.8307, 0.1685, 0.5737], ["N", 0.1649, 0.6728, 0.5625], ["N", 0.3375, 0.0048, 0.5621], ["N", 0.1678, 0.1701, 0.5617], ["N", 0.3308, 0.5031, 0.561], ["N", 0.5035, 0.8367, 0.5639], ["N", 0.5029, 0.3361, 0.5627], ["N", 0.6678, 0.6694, 0.564], ["N", 0.8323, 0.9991, 0.5638], ["N", 0.6697, 0.1753, 0.5612], ["N", 0.8348, 0.5056, 0.5625], ["N", 0.0073, 0.8389, 0.5646], ["N", 0.9989, 0.3346, 0.5615], ["Ga", 0.1662, 0.6678, 0.5221], ["Ga", 0.3333, 0.9999, 0.522], ["Ga", 0.1666, 0.1668, 0.5216], ["Ga", 0.3334, 0.5002, 0.5214], ["Ga", 0.5017, 0.8338, 0.5227], ["Ga", 0.5013, 0.3339, 0.5223], ["Ga", 0.6671, 0.6676, 0.5232], ["Ga", 0.8324, 0.9989, 0.5228], ["Ga", 0.6672, 0.1686, 0.5217], ["Ga", 0.8326, 0.5004, 0.5223], ["Ga", 0.0011, 0.8334, 0.523], ["Ga", 0.9998, 0.3334, 0.5216], ["N", 0.0, 0.5, 0.5092], ["N", 0.1667, 0.8333, 0.5092], ["N", 0.0, 0.0, 0.5092], ["N", 0.1667, 0.3333, 0.5092], ["N", 0.3333, 0.6667, 0.5092], ["N", 0.3333, 0.1667, 0.5092], ["N", 0.5, 0.5, 0.5092], ["N", 0.6667, 0.8333, 0.5092], ["N", 0.5, 0.0, 0.5092], ["N", 0.6667, 0.3333, 0.5092], ["N", 0.8333, 0.6667, 0.5092], ["N", 0.8333, 0.1667, 0.5092], ["Ga", 0.0, 0.5, 0.4691], ["Ga", 0.1667, 0.8333, 0.4691], ["Ga", 0.0, 0.0, 0.4691], ["Ga", 0.1667, 0.3333, 0.4691], ["Ga", 0.3333, 0.6667, 0.4691], ["Ga", 0.3333, 0.1667, 0.4691], ["Ga", 0.5, 0.5, 0.4691], ["Ga", 0.6667, 0.8333, 0.4691], ["Ga", 0.5, 0.0, 0.4691], ["Ga", 0.6667, 0.3333, 0.4691], ["Ga", 0.8333, 0.6667, 0.4691], ["Ga", 0.8333, 0.1667, 0.4691], ["N", 0.1667, 0.6667, 0.4559], ["N", 0.3333, 1.0, 0.4559], ["N", 0.1667, 0.1667, 0.4559], ["N", 0.3333, 0.5, 0.4559], ["N", 0.5, 0.8333, 0.4559], ["N", 0.5, 0.3333, 0.4559], ["N", 0.6667, 0.6667, 0.4559], ["N", 0.8333, 1.0, 0.4559], ["N", 0.6667, 0.1667, 0.4559], ["N", 0.8333, 0.5, 0.4559], ["N", 0.0, 0.8333, 0.4559], ["N", 1.0, 0.3333, 0.4559], ["Ga", 0.1667, 0.6667, 0.4158], ["Ga", 0.3333, 1.0, 0.4158], ["Ga", 0.1667, 0.1667, 0.4158], ["Ga", 0.3333, 0.5, 0.4158], ["Ga", 0.5, 0.8333, 0.4158], ["Ga", 0.5, 0.3333, 0.4158], ["Ga", 0.6667, 0.6667, 0.4158], ["Ga", 0.8333, 1.0, 0.4158], ["Ga", 0.6667, 0.1667, 0.4158], ["Ga", 0.8333, 0.5, 0.4158], ["Ga", 0.0, 0.8333, 0.4158], ["Ga", 1.0, 0.3333, 0.4158], ["N", 0.0, 0.5, 0.4026], ["N", 0.1667, 0.8333, 0.4026], ["N", 0.0, 0.0, 0.4026], ["N", 0.1667, 0.3333, 0.4026], ["N", 0.3333, 0.6667, 0.4026], ["N", 0.3333, 0.1667, 0.4026], ["N", 0.5, 0.5, 0.4026], ["N", 0.6667, 0.8333, 0.4026], ["N", 0.5, 0.0, 0.4026], ["N", 0.6667, 0.3333, 0.4026], ["N", 0.8333, 0.6667, 0.4026], ["N", 0.8333, 0.1667, 0.4026], ["Ga", 0.0, 0.5, 0.3625], ["Ga", 0.1667, 0.8333, 0.3625], ["Ga", 0.0, 0.0, 0.3625], ["Ga", 0.1667, 0.3333, 0.3625], ["Ga", 0.3333, 0.6667, 0.3625], ["Ga", 0.3333, 0.1667, 0.3625], ["Ga", 0.5, 0.5, 0.3625], ["Ga", 0.6667, 0.8333, 0.3625], ["Ga", 0.5, 0.0, 0.3625], ["Ga", 0.6667, 0.3333, 0.3625], ["Ga", 0.8333, 0.6667, 0.3625], ["Ga", 0.8333, 0.1667, 0.3625], ["N", 0.1667, 0.6667, 0.3494], ["N", 0.3333, 1.0, 0.3494], ["N", 0.1667, 0.1667, 0.3494], ["N", 0.3333, 0.5, 0.3494], ["N", 0.5, 0.8333, 0.3494], ["N", 0.5, 0.3333, 0.3494], ["N", 0.6667, 0.6667, 0.3494], ["N", 0.8333, 1.0, 0.3494], ["N", 0.6667, 0.1667, 0.3494], ["N", 0.8333, 0.5, 0.3494], ["N", 0.0, 0.8333, 0.3494], ["N", 1.0, 0.3333, 0.3494], ["H", 0.3333, 1.0, 0.3284], ["H", 0.1667, 0.1667, 0.3284], ["H", 0.3333, 0.5, 0.3284], ["H", 0.5, 0.8333, 0.3284], ["H", 0.6667, 0.6667, 0.3284], ["H", 0.6667, 0.1667, 0.3284], ["H", 0.8333, 0.5, 0.3284], ["H", 0.0, 0.8333, 0.3284], ["H", 1.0, 0.3333, 0.3284], ["Ga", 0.0029, 0.4973, 0.9973], ["Ga", 0.1704, 0.8336, 0.0017], ["Ga", 0.0036, 0.9992, 0.003], ["Ga", 0.1676, 0.3322, 0.0013], ["Ga", 0.3379, 0.6662, 0.9979], ["Ga", 0.3377, 0.1731, 0.0011], ["Ga", 0.5036, 0.5043, 0.0006], ["Ga", 0.6676, 0.8348, 0.0007], ["Ga", 0.4977, 0.9981, 0.0014], ["Ga", 0.6658, 0.3294, 0.9973], ["Ga", 0.8354, 0.661, 0.0018], ["Ga", 0.8355, 0.1686, 0.0017], ["N", 0.1687, 0.6645, 0.0117], ["N", 0.3324, 0.0022, 0.0137], ["N", 0.1689, 0.167, 0.0145], ["N", 0.3349, 0.4994, 0.013], ["N", 0.5003, 0.831, 0.0138], ["N", 0.5059, 0.3384, 0.013], ["N", 0.6717, 0.6698, 0.0129], ["N", 0.8353, 0.0, 0.0132], ["N", 0.6676, 0.1673, 0.0133], ["N", 0.8353, 0.494, 0.0124], ["N", 0.0013, 0.8298, 0.014], ["N", 0.0017, 0.335, 0.0133], ["Ga", 0.1669, 0.6653, 0.0526], ["Ga", 0.3334, 0.0005, 0.0537], ["Ga", 0.1676, 0.1673, 0.0541], ["Ga", 0.3337, 0.5004, 0.0531], ["Ga", 0.4994, 0.8325, 0.0534], ["Ga", 0.5017, 0.3343, 0.0531], ["Ga", 0.6673, 0.6672, 0.0534], ["Ga", 0.833, 0.9999, 0.0537], ["Ga", 0.6667, 0.1676, 0.0532], ["Ga", 0.8336, 0.4978, 0.0527], ["Ga", 0.0003, 0.8325, 0.054], ["Ga", 0.0003, 0.3343, 0.0534], ["N", 0.0, 0.5, 0.0664], ["N", 0.1667, 0.8333, 0.0664], ["N", 0.0, 0.0, 0.0664], ["N", 0.1667, 0.3333, 0.0664], ["N", 0.3333, 0.6667, 0.0664], ["N", 0.3333, 0.1667, 0.0664], ["N", 0.5, 0.5, 0.0664], ["N", 0.6667, 0.8333, 0.0664], ["N", 0.5, 0.0, 0.0664], ["N", 0.6667, 0.3333, 0.0664], ["N", 0.8333, 0.6667, 0.0664], ["N", 0.8333, 0.1667, 0.0664], ["Ga", 0.0, 0.5, 0.1066], ["Ga", 0.1667, 0.8333, 0.1066], ["Ga", 0.0, 0.0, 0.1066], ["Ga", 0.1667, 0.3333, 0.1066], ["Ga", 0.3333, 0.6667, 0.1066], ["Ga", 0.3333, 0.1667, 0.1066], ["Ga", 0.5, 0.5, 0.1066], ["Ga", 0.6667, 0.8333, 0.1066], ["Ga", 0.5, 0.0, 0.1066], ["Ga", 0.6667, 0.3333, 0.1066], ["Ga", 0.8333, 0.6667, 0.1066], ["Ga", 0.8333, 0.1667, 0.1066], ["N", 0.1667, 0.6667, 0.1197], ["N", 0.3333, 1.0, 0.1197], ["N", 0.1667, 0.1667, 0.1197], ["N", 0.3333, 0.5, 0.1197], ["N", 0.5, 0.8333, 0.1197], ["N", 0.5, 0.3333, 0.1197], ["N", 0.6667, 0.6667, 0.1197], ["N", 0.8333, 1.0, 0.1197], ["N", 0.6667, 0.1667, 0.1197], ["N", 0.8333, 0.5, 0.1197], ["N", 0.0, 0.8333, 0.1197], ["N", 1.0, 0.3333, 0.1197], ["Ga", 0.1667, 0.6667, 0.1598], ["Ga", 0.3333, 1.0, 0.1598], ["Ga", 0.1667, 0.1667, 0.1598], ["Ga", 0.3333, 0.5, 0.1598], ["Ga", 0.5, 0.8333, 0.1598], ["Ga", 0.5, 0.3333, 0.1598], ["Ga", 0.6667, 0.6667, 0.1598], ["Ga", 0.8333, 1.0, 0.1598], ["Ga", 0.6667, 0.1667, 0.1598], ["Ga", 0.8333, 0.5, 0.1598], ["Ga", 0.0, 0.8333, 0.1598], ["Ga", 1.0, 0.3333, 0.1598], ["N", 0.0, 0.5, 0.173], ["N", 0.1667, 0.8333, 0.173], ["N", 0.0, 0.0, 0.173], ["N", 0.1667, 0.3333, 0.173], ["N", 0.3333, 0.6667, 0.173], ["N", 0.3333, 0.1667, 0.173], ["N", 0.5, 0.5, 0.173], ["N", 0.6667, 0.8333, 0.173], ["N", 0.5, 0.0, 0.173], ["N", 0.6667, 0.3333, 0.173], ["N", 0.8333, 0.6667, 0.173], ["N", 0.8333, 0.1667, 0.173], ["Ga", 0.0, 0.5, 0.2131], ["Ga", 0.1667, 0.8333, 0.2131], ["Ga", 0.0, 0.0, 0.2131], ["Ga", 0.1667, 0.3333, 0.2131], ["Ga", 0.3333, 0.6667, 0.2131], ["Ga", 0.3333, 0.1667, 0.2131], ["Ga", 0.5, 0.5, 0.2131], ["Ga", 0.6667, 0.8333, 0.2131], ["Ga", 0.5, 0.0, 0.2131], ["Ga", 0.6667, 0.3333, 0.2131], ["Ga", 0.8333, 0.6667, 0.2131], ["Ga", 0.8333, 0.1667, 0.2131], ["N", 0.1667, 0.6667, 0.2263], ["N", 0.3333, 1.0, 0.2263], ["N", 0.1667, 0.1667, 0.2263], ["N", 0.3333, 0.5, 0.2263], ["N", 0.5, 0.8333, 0.2263], ["N", 0.5, 0.3333, 0.2263], ["N", 0.6667, 0.6667, 0.2263], ["N", 0.8333, 1.0, 0.2263], ["N", 0.6667, 0.1667, 0.2263], ["N", 0.8333, 0.5, 0.2263], ["N", 0.0, 0.8333, 0.2263], ["N", 1.0, 0.3333, 0.2263], ["H", 0.3333, 1.0, 0.2472], ["H", 0.1667, 0.1667, 0.2472], ["H", 0.3333, 0.5, 0.2472], ["H", 0.5, 0.8333, 0.2472], ["H", 0.6667, 0.6667, 0.2472], ["H", 0.6667, 0.1667, 0.2472], ["H", 0.8333, 0.5, 0.2472], ["H", 0.0, 0.8333, 0.2472], ["H", 1.0, 0.3333, 0.2472], ["Al", 0.6693, 0.1912, 0.6312], ["N", 0.1601, 0.3349, 0.6131], ["O", 0.6736, 0.0412, 0.9165], ["O", 0.7813, 0.7508, 0.7169], ["O", 0.653, 0.2661, 0.7009], ["O", 0.8423, 0.0141, 0.8756], ["N", 0.2541, 0.7827, 0.9052], ["O", 0.652, 0.8456, 0.9614], ["Al", 0.1578, 0.5966, 0.722], ["N", 0.2651, 0.0422, 0.8681], ["Sn", 0.4612, 0.0604, 0.8705], ["Sn", 0.7254, 0.2614, 0.9097], ["N", 0.0763, 0.8749, 0.8183], ["Sn", 0.1227, 0.8565, 0.8906], ["O", 0.4986, 0.1653, 0.6528], ["Al", 0.1526, 0.1462, 0.948], ["Sn", 0.5872, 0.9443, 0.8243], ["N", 0.7952, 0.7855, 0.7763], ["N", 0.6539, 0.5394, 0.672], ["N", 0.53, 0.6772, 0.7578], ["O", 0.5272, 0.0487, 0.6112], ["O", 0.5364, 0.1807, 0.7681], ["Sn", 0.6839, 0.3045, 0.7427], ["Sn", 0.7195, 0.867, 0.7434], ["O", 0.0934, 0.4159, 0.711], ["Al", 0.2391, 0.0279, 0.8287], ["O", 0.0374, 0.1571, 0.9241], ["Sn", 0.8995, 0.5509, 0.6408], ["O", 0.3458, 0.5813, 0.8672], ["N", 0.6719, 0.3533, 0.9577], ["Al", 0.5147, 0.6819, 0.945], ["O", 0.4117, 0.0487, 0.8245], ["Al", 0.7265, 0.7419, 0.6832], ["N", 0.5524, 0.6925, 0.9074], ["O", 0.9069, 0.5961, 0.7902], ["O", 0.3082, 0.142, 0.6122], ["Sn", 0.1889, 0.6591, 0.9408], ["O", 0.6731, 0.0653, 0.6582], ["O", 0.9719, 0.7156, 0.8659], ["O", 0.187, 0.5799, 0.7577], ["Al", 0.8154, 0.5586, 0.876], ["O", 0.1696, 0.8357, 0.9604], ["N", 0.3368, 0.1899, 0.9619], ["O", 0.2088, 0.0554, 0.9195], ["O", 0.2458, 0.8718, 0.6165], ["O", 0.8121, 0.1738, 0.6118], ["O", 0.2051, 0.6897, 0.848], ["O", 0.2463, 0.182, 0.817], ["N", 0.8819, 0.3604, 0.7556], ["O", 0.2936, 0.5295, 0.6599], ["Al", 0.0098, 0.5309, 0.7715], ["Al", 0.956, 0.276, 0.7336], ["Sn", 0.8508, 0.6122, 0.7167], ["N", 0.7949, 0.562, 0.6761], ["O", 0.8731, 0.6645, 0.9636], ["Al", 0.6024, 0.7045, 0.7947], ["O", 0.6942, 0.3529, 0.6153], ["O", 0.1309, 0.2884, 0.9645], ["Al", 0.2324, 0.5647, 0.8274], ["O", 0.8365, 0.3279, 0.6565], ["Sn", 0.4801, 0.4752, 0.7398], ["Al", 0.8411, 0.5059, 0.9453], ["Sn", 0.3653, 0.0327, 0.9432], ["O", 0.5886, 0.7752, 0.678], ["O", 0.0464, 0.2333, 0.662], ["Sn", 0.1776, 0.1829, 0.6355], ["Al", 0.4, 0.6797, 0.6831], ["Al", 0.0026, 0.8284, 0.9506], ["O", 0.4963, 0.1446, 0.91], ["O", 0.0409, 0.2007, 0.7503], ["O", 0.6283, 0.5633, 0.8052], ["O", 0.5239, 0.5373, 0.9617], ["Al", 0.5417, 0.1753, 0.8025], ["Al", 0.2718, 0.1907, 0.8927], ["Sn", 0.5041, 0.3667, 0.9406], ["Al", 0.7517, 0.1959, 0.6842], ["N", 0.6956, 0.5019, 0.7468], ["O", 0.8279, 0.1574, 0.9626], ["Al", 0.3268, 0.7262, 0.8749], ["N", 0.9995, 0.4817, 0.9559], ["O", 0.6884, 0.1569, 0.8164], ["Al", 0.5953, 0.8869, 0.6491], ["Al", 0.4696, 0.5262, 0.8825], ["N", 0.4564, 0.4824, 0.6132], ["Al", 0.313, 0.5047, 0.6246], ["N", 0.6809, 0.8259, 0.6208], ["O", 0.6564, 0.5521, 0.8655], ["O", 0.8666, 0.8579, 0.6644], ["N", 0.4099, 0.7974, 0.8027], ["N", 0.2924, 0.247, 0.6708], ["Sn", 0.6347, 0.6073, 0.6301], ["Al", 0.8689, 0.8662, 0.6298], ["Sn", 0.4985, 0.3042, 0.6808], ["O", 0.012, 0.0151, 0.6153], ["Sn", 0.658, 0.8863, 0.8913], ["O", 0.0286, 0.9853, 0.9652], ["O", 0.143, 0.2161, 0.8731], ["O", 0.4109, 0.4012, 0.8507], ["Al", 0.5727, 0.4605, 0.8349], ["N", 0.3319, 0.4158, 0.7706], ["N", 0.7981, 0.4724, 0.9087], ["N", 0.8408, 0.6814, 0.6172], ["O", 0.3968, 0.5228, 0.7059], ["O", 0.829, 0.166, 0.711], ["O", 0.9817, 0.1119, 0.8057], ["Sn", 0.0256, 0.6697, 0.8271], ["Al", 0.3825, 0.0472, 0.6268], ["Sn", 0.2165, 0.367, 0.6879], ["O", 0.2948, 0.6424, 0.6111], ["O", 0.3034, 0.714, 0.7057], ["O", 0.8616, 0.4776, 0.847], ["O", 0.176, 0.3847, 0.8219], ["N", 0.5033, 0.8975, 0.8658], ["N", 0.4042, 0.6727, 0.8058], ["Al", 0.3425, 0.5884, 0.7691], ["O", 0.923, 0.2806, 0.9077], ["Al", 0.2353, 0.295, 0.8416], ["O", 0.0234, 0.6347, 0.733], ["Sn", 0.9223, 0.9143, 0.8055], ["Sn", 0.9811, 0.3134, 0.632], ["Al", 0.2482, 0.7339, 0.6361], ["Sn", 0.1497, 0.256, 0.7843], ["Al", 0.9872, 0.2766, 0.9434], ["O", 0.6983, 0.8467, 0.8204], ["O", 0.4102, 0.8077, 0.6539], ["O", 0.6038, 0.3272, 0.8234], ["Al", 0.6617, 0.0091, 0.9517], ["Al", 0.9774, 0.1622, 0.8914], ["O", 0.9909, 0.4822, 0.6122], ["N", 0.4026, 0.3656, 0.9061], ["O", 0.4556, 0.3048, 0.7207], ["O", 0.97, 0.7988, 0.9164], ["Al", 0.7405, 0.307, 0.8383], ["O", 0.0933, 0.6523, 0.655], ["O", 0.6676, 0.2135, 0.869], ["N", 0.3482, 0.6589, 0.9591], ["N", 0.5035, 0.003, 0.9633], ["Al", 0.763, 0.6052, 0.7791], ["O", 0.091, 0.5543, 0.806]]}, "structure_after_r2scan": {"lattice_angstrom": [[9.567, 5.524, 0.0], [-9.567, 5.524, 0.0], [0.0, 0.0, 48.743]], "sites_fractional": [["Ga", 0.9963, 0.4981, 0.5742], ["Ga", 0.1749, 0.8391, 0.5776], ["Ga", 0.0005, 0.0022, 0.575], ["Ga", 0.162, 0.3317, 0.5738], ["Ga", 0.3272, 0.6654, 0.5738], ["Ga", 0.3318, 0.168, 0.5741], ["Ga", 0.4912, 0.4966, 0.5749], ["Ga", 0.6624, 0.8298, 0.5801], ["Ga", 0.5041, 0.0055, 0.5736], ["Ga", 0.6679, 0.3366, 0.5772], ["Ga", 0.833, 0.6657, 0.577], ["Ga", 0.8276, 0.1651, 0.574], ["N", 0.1619, 0.6694, 0.5625], ["N", 0.3342, 0.0015, 0.5619], ["N", 0.1648, 0.1664, 0.5616], ["N", 0.3274, 0.4996, 0.5609], ["N", 0.4997, 0.8332, 0.5639], ["N", 0.4998, 0.3333, 0.5627], ["N", 0.665, 0.6666, 0.5637], ["N", 0.8292, 0.9962, 0.5636], ["N", 0.6669, 0.1719, 0.561], ["N", 0.8318, 0.5021, 0.5624], ["N", 0.0038, 0.8346, 0.5644], ["N", 0.996, 0.3317, 0.5615], ["Ga", 0.1657, 0.6675, 0.5223], ["Ga", 0.3329, 0.9996, 0.5221], ["Ga", 0.1663, 0.1666, 0.5218], ["Ga", 0.3329, 0.4999, 0.5216], ["Ga", 0.5012, 0.8333, 0.5229], ["Ga", 0.5009, 0.3335, 0.5225], ["Ga", 0.6668, 0.6673, 0.5233], ["Ga", 0.8319, 0.9986, 0.5229], ["Ga", 0.6669, 0.1683, 0.5218], ["Ga", 0.8324, 0.5002, 0.5225], ["Ga", 0.0008, 0.8328, 0.5232], ["Ga", 0.9995, 0.3332, 0.5218], ["N", 0.0, 0.5, 0.5092], ["N", 0.1667, 0.8333, 0.5092], ["N", 0.0, 0.0, 0.5092], ["N", 0.1667, 0.3333, 0.5092], ["N", 0.3333, 0.6667, 0.5092], ["N", 0.3333, 0.1667, 0.5092], ["N", 0.5, 0.5, 0.5092], ["N", 0.6667, 0.8333, 0.5092], ["N", 0.5, 0.0, 0.5092], ["N", 0.6667, 0.3333, 0.5092], ["N", 0.8333, 0.6667, 0.5092], ["N", 0.8333, 0.1667, 0.5092], ["Ga", 0.0, 0.5, 0.4691], ["Ga", 0.1667, 0.8333, 0.4691], ["Ga", 0.0, 0.0, 0.4691], ["Ga", 0.1667, 0.3333, 0.4691], ["Ga", 0.3333, 0.6667, 0.4691], ["Ga", 0.3333, 0.1667, 0.4691], ["Ga", 0.5, 0.5, 0.4691], ["Ga", 0.6667, 0.8333, 0.4691], ["Ga", 0.5, 0.0, 0.4691], ["Ga", 0.6667, 0.3333, 0.4691], ["Ga", 0.8333, 0.6667, 0.4691], ["Ga", 0.8333, 0.1667, 0.4691], ["N", 0.1667, 0.6667, 0.4559], ["N", 0.3333, 1.0, 0.4559], ["N", 0.1667, 0.1667, 0.4559], ["N", 0.3333, 0.5, 0.4559], ["N", 0.5, 0.8333, 0.4559], ["N", 0.5, 0.3333, 0.4559], ["N", 0.6667, 0.6667, 0.4559], ["N", 0.8333, 1.0, 0.4559], ["N", 0.6667, 0.1667, 0.4559], ["N", 0.8333, 0.5, 0.4559], ["N", 0.0, 0.8333, 0.4559], ["N", 1.0, 0.3333, 0.4559], ["Ga", 0.1667, 0.6667, 0.4158], ["Ga", 0.3333, 1.0, 0.4158], ["Ga", 0.1667, 0.1667, 0.4158], ["Ga", 0.3333, 0.5, 0.4158], ["Ga", 0.5, 0.8333, 0.4158], ["Ga", 0.5, 0.3333, 0.4158], ["Ga", 0.6667, 0.6667, 0.4158], ["Ga", 0.8333, 1.0, 0.4158], ["Ga", 0.6667, 0.1667, 0.4158], ["Ga", 0.8333, 0.5, 0.4158], ["Ga", 0.0, 0.8333, 0.4158], ["Ga", 1.0, 0.3333, 0.4158], ["N", 0.0, 0.5, 0.4026], ["N", 0.1667, 0.8333, 0.4026], ["N", 0.0, 0.0, 0.4026], ["N", 0.1667, 0.3333, 0.4026], ["N", 0.3333, 0.6667, 0.4026], ["N", 0.3333, 0.1667, 0.4026], ["N", 0.5, 0.5, 0.4026], ["N", 0.6667, 0.8333, 0.4026], ["N", 0.5, 0.0, 0.4026], ["N", 0.6667, 0.3333, 0.4026], ["N", 0.8333, 0.6667, 0.4026], ["N", 0.8333, 0.1667, 0.4026], ["Ga", 0.0, 0.5, 0.3625], ["Ga", 0.1667, 0.8333, 0.3625], ["Ga", 0.0, 0.0, 0.3625], ["Ga", 0.1667, 0.3333, 0.3625], ["Ga", 0.3333, 0.6667, 0.3625], ["Ga", 0.3333, 0.1667, 0.3625], ["Ga", 0.5, 0.5, 0.3625], ["Ga", 0.6667, 0.8333, 0.3625], ["Ga", 0.5, 0.0, 0.3625], ["Ga", 0.6667, 0.3333, 0.3625], ["Ga", 0.8333, 0.6667, 0.3625], ["Ga", 0.8333, 0.1667, 0.3625], ["N", 0.1667, 0.6667, 0.3494], ["N", 0.3333, 1.0, 0.3494], ["N", 0.1667, 0.1667, 0.3494], ["N", 0.3333, 0.5, 0.3494], ["N", 0.5, 0.8333, 0.3494], ["N", 0.5, 0.3333, 0.3494], ["N", 0.6667, 0.6667, 0.3494], ["N", 0.8333, 1.0, 0.3494], ["N", 0.6667, 0.1667, 0.3494], ["N", 0.8333, 0.5, 0.3494], ["N", 0.0, 0.8333, 0.3494], ["N", 1.0, 0.3333, 0.3494], ["H", 0.3333, 1.0, 0.3284], ["H", 0.1667, 0.1667, 0.3284], ["H", 0.3333, 0.5, 0.3284], ["H", 0.5, 0.8333, 0.3284], ["H", 0.6667, 0.6667, 0.3284], ["H", 0.6667, 0.1667, 0.3284], ["H", 0.8333, 0.5, 0.3284], ["H", 0.0, 0.8333, 0.3284], ["H", 1.0, 0.3333, 0.3284], ["Ga", 0.9998, 0.4958, 0.997], ["Ga", 0.1679, 0.8323, 0.0013], ["Ga", 0.0014, 0.9983, 0.0027], ["Ga", 0.1652, 0.3313, 0.0009], ["Ga", 0.3355, 0.6655, 0.9975], ["Ga", 0.3353, 0.1722, 0.0007], ["Ga", 0.5011, 0.5032, 0.0002], ["Ga", 0.6651, 0.8337, 0.0002], ["Ga", 0.496, 0.998, 0.0008], ["Ga", 0.6628, 0.3301, 0.9974], ["Ga", 0.8332, 0.66, 0.0014], ["Ga", 0.8328, 0.1678, 0.0012], ["N", 0.1665, 0.6637, 0.0117], ["N", 0.3304, 0.0011, 0.0135], ["N", 0.1666, 0.1661, 0.0144], ["N", 0.3328, 0.4986, 0.0129], ["N", 0.4986, 0.8306, 0.0137], ["N", 0.5027, 0.3378, 0.0133], ["N", 0.6698, 0.6691, 0.0127], ["N", 0.8331, 0.9992, 0.013], ["N", 0.6657, 0.1673, 0.0133], ["N", 0.8337, 0.4939, 0.0126], ["N", 0.9995, 0.829, 0.0139], ["N", 0.9994, 0.3337, 0.0132], ["Ga", 0.1666, 0.6652, 0.0524], ["Ga", 0.3331, 0.0004, 0.0535], ["Ga", 0.1674, 0.1673, 0.0539], ["Ga", 0.3334, 0.5002, 0.0529], ["Ga", 0.4992, 0.8325, 0.0532], ["Ga", 0.5012, 0.3343, 0.0531], ["Ga", 0.667, 0.6671, 0.0532], ["Ga", 0.8327, 0.9998, 0.0534], ["Ga", 0.6664, 0.1676, 0.0531], ["Ga", 0.8335, 0.4979, 0.0526], ["Ga", 0.0001, 0.8323, 0.0538], ["Ga", 1.0, 0.3341, 0.0532], ["N", 0.0, 0.5, 0.0664], ["N", 0.1667, 0.8333, 0.0664], ["N", 0.0, 0.0, 0.0664], ["N", 0.1667, 0.3333, 0.0664], ["N", 0.3333, 0.6667, 0.0664], ["N", 0.3333, 0.1667, 0.0664], ["N", 0.5, 0.5, 0.0664], ["N", 0.6667, 0.8333, 0.0664], ["N", 0.5, 0.0, 0.0664], ["N", 0.6667, 0.3333, 0.0664], ["N", 0.8333, 0.6667, 0.0664], ["N", 0.8333, 0.1667, 0.0664], ["Ga", 0.0, 0.5, 0.1066], ["Ga", 0.1667, 0.8333, 0.1066], ["Ga", 0.0, 0.0, 0.1066], ["Ga", 0.1667, 0.3333, 0.1066], ["Ga", 0.3333, 0.6667, 0.1066], ["Ga", 0.3333, 0.1667, 0.1066], ["Ga", 0.5, 0.5, 0.1066], ["Ga", 0.6667, 0.8333, 0.1066], ["Ga", 0.5, 0.0, 0.1066], ["Ga", 0.6667, 0.3333, 0.1066], ["Ga", 0.8333, 0.6667, 0.1066], ["Ga", 0.8333, 0.1667, 0.1066], ["N", 0.1667, 0.6667, 0.1197], ["N", 0.3333, 1.0, 0.1197], ["N", 0.1667, 0.1667, 0.1197], ["N", 0.3333, 0.5, 0.1197], ["N", 0.5, 0.8333, 0.1197], ["N", 0.5, 0.3333, 0.1197], ["N", 0.6667, 0.6667, 0.1197], ["N", 0.8333, 1.0, 0.1197], ["N", 0.6667, 0.1667, 0.1197], ["N", 0.8333, 0.5, 0.1197], ["N", 0.0, 0.8333, 0.1197], ["N", 1.0, 0.3333, 0.1197], ["Ga", 0.1667, 0.6667, 0.1598], ["Ga", 0.3333, 1.0, 0.1598], ["Ga", 0.1667, 0.1667, 0.1598], ["Ga", 0.3333, 0.5, 0.1598], ["Ga", 0.5, 0.8333, 0.1598], ["Ga", 0.5, 0.3333, 0.1598], ["Ga", 0.6667, 0.6667, 0.1598], ["Ga", 0.8333, 1.0, 0.1598], ["Ga", 0.6667, 0.1667, 0.1598], ["Ga", 0.8333, 0.5, 0.1598], ["Ga", 0.0, 0.8333, 0.1598], ["Ga", 1.0, 0.3333, 0.1598], ["N", 0.0, 0.5, 0.173], ["N", 0.1667, 0.8333, 0.173], ["N", 0.0, 0.0, 0.173], ["N", 0.1667, 0.3333, 0.173], ["N", 0.3333, 0.6667, 0.173], ["N", 0.3333, 0.1667, 0.173], ["N", 0.5, 0.5, 0.173], ["N", 0.6667, 0.8333, 0.173], ["N", 0.5, 0.0, 0.173], ["N", 0.6667, 0.3333, 0.173], ["N", 0.8333, 0.6667, 0.173], ["N", 0.8333, 0.1667, 0.173], ["Ga", 0.0, 0.5, 0.2131], ["Ga", 0.1667, 0.8333, 0.2131], ["Ga", 0.0, 0.0, 0.2131], ["Ga", 0.1667, 0.3333, 0.2131], ["Ga", 0.3333, 0.6667, 0.2131], ["Ga", 0.3333, 0.1667, 0.2131], ["Ga", 0.5, 0.5, 0.2131], ["Ga", 0.6667, 0.8333, 0.2131], ["Ga", 0.5, 0.0, 0.2131], ["Ga", 0.6667, 0.3333, 0.2131], ["Ga", 0.8333, 0.6667, 0.2131], ["Ga", 0.8333, 0.1667, 0.2131], ["N", 0.1667, 0.6667, 0.2263], ["N", 0.3333, 1.0, 0.2263], ["N", 0.1667, 0.1667, 0.2263], ["N", 0.3333, 0.5, 0.2263], ["N", 0.5, 0.8333, 0.2263], ["N", 0.5, 0.3333, 0.2263], ["N", 0.6667, 0.6667, 0.2263], ["N", 0.8333, 1.0, 0.2263], ["N", 0.6667, 0.1667, 0.2263], ["N", 0.8333, 0.5, 0.2263], ["N", 0.0, 0.8333, 0.2263], ["N", 1.0, 0.3333, 0.2263], ["H", 0.3333, 1.0, 0.2472], ["H", 0.1667, 0.1667, 0.2472], ["H", 0.3333, 0.5, 0.2472], ["H", 0.5, 0.8333, 0.2472], ["H", 0.6667, 0.6667, 0.2472], ["H", 0.6667, 0.1667, 0.2472], ["H", 0.8333, 0.5, 0.2472], ["H", 0.0, 0.8333, 0.2472], ["H", 1.0, 0.3333, 0.2472], ["Al", 0.6617, 0.1853, 0.6316], ["N", 0.1521, 0.3254, 0.6131], ["O", 0.6697, 0.0342, 0.9157], ["O", 0.7807, 0.7492, 0.7176], ["O", 0.6423, 0.2568, 0.7017], ["O", 0.8392, 0.0103, 0.8757], ["N", 0.2439, 0.7773, 0.9047], ["O", 0.6473, 0.8425, 0.9612], ["Al", 0.1492, 0.5884, 0.7224], ["N", 0.2508, 0.036, 0.8679], ["Sn", 0.449, 0.0508, 0.87], ["Sn", 0.7194, 0.2545, 0.9086], ["N", 0.0559, 0.8656, 0.8184], ["Sn", 0.1122, 0.8501, 0.8899], ["O", 0.4921, 0.1577, 0.6527], ["Al", 0.149, 0.1434, 0.9475], ["Sn", 0.5794, 0.9269, 0.8251], ["N", 0.7732, 0.7809, 0.7776], ["N", 0.65, 0.5361, 0.6726], ["N", 0.5134, 0.6511, 0.7564], ["O", 0.5208, 0.0461, 0.6107], ["O", 0.5253, 0.1686, 0.7678], ["Sn", 0.6767, 0.2953, 0.7439], ["Sn", 0.6904, 0.8489, 0.7446], ["O", 0.0816, 0.4071, 0.7107], ["Al", 0.2202, 0.0198, 0.8287], ["O", 0.0324, 0.1548, 0.924], ["Sn", 0.8905, 0.5441, 0.6413], ["O", 0.3336, 0.5715, 0.8686], ["N", 0.6661, 0.3559, 0.9585], ["Al", 0.5095, 0.6782, 0.9444], ["O", 0.3885, 0.0358, 0.8233], ["Al", 0.7234, 0.7389, 0.6843], ["N", 0.5489, 0.6854, 0.9072], ["O", 0.8933, 0.592, 0.789], ["O", 0.3013, 0.1347, 0.612], ["Sn", 0.182, 0.6535, 0.9402], ["O", 0.6654, 0.0572, 0.658], ["O", 0.9588, 0.7057, 0.866], ["O", 0.1766, 0.5714, 0.7577], ["Al", 0.8025, 0.549, 0.8756], ["O", 0.1639, 0.8307, 0.9605], ["N", 0.3331, 0.187, 0.9617], ["O", 0.2019, 0.0538, 0.9195], ["O", 0.2411, 0.8647, 0.6162], ["O", 0.8068, 0.169, 0.6117], ["O", 0.1974, 0.6868, 0.8473], ["O", 0.2229, 0.1721, 0.8171], ["N", 0.8756, 0.354, 0.7552], ["O", 0.2808, 0.5176, 0.6598], ["Al", 0.9996, 0.5254, 0.7716], ["Al", 0.9458, 0.2657, 0.7333], ["Sn", 0.838, 0.6024, 0.7179], ["N", 0.7921, 0.5608, 0.6765], ["O", 0.8693, 0.6623, 0.9635], ["Al", 0.5802, 0.6994, 0.7954], ["O", 0.6857, 0.3458, 0.6149], ["O", 0.127, 0.2863, 0.9643], ["Al", 0.2242, 0.563, 0.8264], ["O", 0.8235, 0.3192, 0.6564], ["Sn", 0.461, 0.4572, 0.7405], ["Al", 0.8343, 0.5014, 0.945], ["Sn", 0.3603, 0.0286, 0.9423], ["O", 0.5798, 0.7623, 0.6774], ["O", 0.0353, 0.2226, 0.662], ["Sn", 0.1657, 0.1708, 0.6361], ["Al", 0.3911, 0.6642, 0.6837], ["Al", 0.9986, 0.8259, 0.9503], ["O", 0.4912, 0.1379, 0.9097], ["O", 0.0288, 0.188, 0.7494], ["O", 0.6121, 0.5548, 0.8049], ["O", 0.5167, 0.534, 0.9616], ["Al", 0.524, 0.1579, 0.8024], ["Al", 0.2622, 0.1852, 0.8922], ["Sn", 0.4996, 0.3639, 0.9403], ["Al", 0.7389, 0.1865, 0.6845], ["N", 0.6824, 0.4898, 0.7468], ["O", 0.8234, 0.1543, 0.9624], ["Al", 0.3164, 0.7181, 0.8747], ["N", 0.9931, 0.477, 0.9559], ["O", 0.6702, 0.1397, 0.8163], ["Al", 0.5883, 0.8781, 0.6494], ["Al", 0.4591, 0.5188, 0.8824], ["N", 0.4511, 0.4806, 0.6128], ["Al", 0.3039, 0.495, 0.625], ["N", 0.6734, 0.8194, 0.6205], ["O", 0.6445, 0.5416, 0.8649], ["O", 0.8581, 0.8533, 0.6641], ["N", 0.4618, 0.8009, 0.7944], ["N", 0.286, 0.2412, 0.6703], ["Sn", 0.627, 0.5996, 0.6317], ["Al", 0.8594, 0.8584, 0.6297], ["Sn", 0.4882, 0.2935, 0.6818], ["O", 0.0022, 0.0046, 0.6144], ["Sn", 0.6525, 0.8786, 0.8902], ["O", 0.0256, 0.9828, 0.9652], ["O", 0.1348, 0.2139, 0.8731], ["O", 0.3988, 0.3914, 0.8505], ["Al", 0.5598, 0.4503, 0.8342], ["N", 0.3078, 0.3968, 0.77], ["N", 0.7886, 0.4651, 0.9085], ["N", 0.8329, 0.6742, 0.6172], ["O", 0.3888, 0.5115, 0.7047], ["O", 0.8194, 0.1568, 0.7105], ["O", 0.9561, 0.0993, 0.8049], ["Sn", 0.0107, 0.662, 0.8271], ["Al", 0.3758, 0.0409, 0.6271], ["Sn", 0.2056, 0.3542, 0.6889], ["O", 0.2841, 0.6315, 0.6109], ["O", 0.292, 0.7019, 0.7047], ["O", 0.8472, 0.4679, 0.8461], ["O", 0.1594, 0.3793, 0.8222], ["N", 0.4939, 0.8881, 0.8657], ["N", 0.3915, 0.6502, 0.8063], ["Al", 0.3305, 0.5758, 0.7705], ["O", 0.9193, 0.2786, 0.9074], ["Al", 0.223, 0.2923, 0.8415], ["O", 0.015, 0.6292, 0.732], ["Sn", 0.8956, 0.9019, 0.8084], ["Sn", 0.9739, 0.3075, 0.6326], ["Al", 0.242, 0.7259, 0.6363], ["Sn", 0.1279, 0.2422, 0.7848], ["Al", 0.9827, 0.2738, 0.943], ["O", 0.6964, 0.831, 0.827], ["O", 0.4041, 0.7986, 0.6533], ["O", 0.5892, 0.3145, 0.8226], ["Al", 0.6582, 0.0059, 0.951], ["Al", 0.9716, 0.1591, 0.8914], ["O", 0.9802, 0.4739, 0.6122], ["N", 0.3948, 0.3587, 0.906], ["O", 0.4344, 0.2885, 0.7208], ["O", 0.9627, 0.7962, 0.9163], ["Al", 0.7272, 0.2957, 0.8372], ["O", 0.0854, 0.6452, 0.6544], ["O", 0.6597, 0.2056, 0.8683], ["N", 0.3445, 0.6593, 0.9588], ["N", 0.5023, 0.0048, 0.9629], ["Al", 0.7456, 0.6002, 0.7792], ["O", 0.0791, 0.5519, 0.8056]]}, "definitions": "The barrier for holes is the channel's valence edge less the insulator's, and that for electrons is the insulator's conduction edge less the channel's. By our own rule, the glass's valence edge passes over one filled level for every 20 anions, which in oxides usually puts it 0.2 to 0.7 eV under the highest, and with nitrogen can put it further. Its conduction edge passes over up to as many empty levels that are spread over fewer than ten atoms.", "notes_on_the_results": {"known_limit": "Against 12 measured cases on GaN and SiC, ten of this method's conduction edges were within about 0.8 eV, as often high as low. MgO's was about 3 eV too low, and that of an oxide of Al and Ti 1.5 eV too high. So a change in the barrier for electrons between insulators was no better than predicting none. ", "why_null": "Most of this design's stacks have no gap, so charge can cross their interfaces and pin the line-up. The mean barriers are left null, as are those of each stack with no gap."}, "run_times": ["r²SCAN and HSE06 on the channel's crystal (4 atoms): 11 s on 16 vCPUs (Intel Xeon).", "melt, quench and vibrations of the glass with PET-MAD, 6 runs (124 atoms): 1,227 to 1,915 s each on 4 vCPUs (AMD EPYC, Intel Xeon).", "r²SCAN relaxation of the glass in the DFT code, 6 runs (124 atoms): 236 to 917 s each on 16 vCPUs (Intel Xeon).", "levels of the glass in the DFT code, once with HSE06 and twice with dielectric-dependent PBE0, 6 runs (124 atoms): 393 to 1,036 s each on 16 vCPUs (Intel Xeon).", "melt and quench of the insulator on the channel with PET-MAD, 10 runs (307 atoms): 857 to 1,522 s each on 16 vCPUs (AMD EPYC, Intel Xeon).", "r²SCAN relaxation of the stack in the DFT code, 10 runs (397 atoms): 455 to 1,430 s each on 16 vCPUs (Intel Xeon)."]}